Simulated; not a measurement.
{"formula": "Si2(CN2)N2", "space_group": "Aea2", "property": "point defect", "of": {"defect": "Al on Si's site"}, "method": {"name": "HSE06 supercell at one k-point, with the atoms relaxed from where r²SCAN left them after a search in PBEsol, and corrected for its size, with r²SCAN's changes of energy in a larger supercell of 168 atoms", "program": "VASP 6.6.1, with our DFT code for the band gap and the permittivities, and pydefect 0.10.1 for the correction", "known_error": "Only two deep acceptors' levels were checked, which were 0.06 and 0.13 eV deeper than measured; it binds localised holes less deeply than our study in r²SCAN, by up to 2 eV in the widest gaps; those tests had no larger supercell and no relaxation in the hybrid."}, "notes": ["Charges from +1 to −1 were calculated, in a supercell of 84 atoms whose images lie 10.9 Å apart. There, at one mean-value k-point, away from Γ, VASP relaxed 16 defect structures with PBEsol, and then, with r²SCAN, the best at each charge that the defect held. A relaxation stops, often at its first step in the second functional, once it is predicted to gain under 4 meV more in the first or 8 meV in the second, and that gain is counted. One that runs out of steps may have up to 50 meV left. The size correction (after Kumagai and Oba) uses a static permittivity of 4.9 to 8.8 by axis.", "Each charge's spin was chosen in PBEsol, at a k-point that splits degenerate levels, so a higher one may be the true one. Only the nearest neighbours are listed, so longer bonds may be left out.", "The remaining notes are on the crystal's structure and ground state.", "The gap in r²SCAN is typically 20 to 30% too narrow, by our tests."], "caution": "Some of these results are doubtful; see the notes after them.", "structure": {"cell": {"a": 5.469, "b": 13.925, "c": 4.85}, "sites": [["Si", "8b", 0.0971, 0.2023, 0], ["C", "4a", 0, 0, 0.0489], ["N", "8b", 0.0286, 0.0856, 0.0551], ["N", "8b", 0.1257, 0.2281, 0.6543]], "relaxed_in": "r²SCAN", "starting_structure": "a calculated one from the Materials Project"}, "values": {"host_band_gap_eV": 5.79, "stable_charges": [1, 0, -1], "further_charges_may_be_stable": true, "transition_levels": [{"charges": "+1/0", "above_valence_band_eV": 0.07, "below_conduction_band_eV": 5.72}, {"charges": "0/-1", "above_valence_band_eV": 0.63, "below_conduction_band_eV": 5.16}], "capture_of_a_carrier": {"charge_before": 0, "captures": "electron", "zero_phonon_line_eV": 5.16, "relaxation_energy_eV": 0.57, "mean_phonon_energy_meV": 89, "huang_rhys_factor": 6.3, "classical_barrier_to_nonradiative_capture_eV": 9.34, "emission_peak_if_radiative_eV": 4.6, "emission_width_at_300_K_eV": 0.55}}, "ground_state": {"method": "r²SCAN", "program": "our DFT code", "energy_above_hull_meV_per_atom": 85, "magnetic_order": "none"}, "notes_on_the_results": {"notes": ["VASP then relaxed the perfect cell and four of the defect's structures in HSE06, on the same lattice. The perfect cell's atoms moved by up to 0.02 Å, which gained 0.03 eV, and the defect's structures were given the same moves beforehand. The valence-band top is the perfect cell's highest level, moved by r²SCAN's step from its k-point to the true top. The gap of 5.79 eV is HSE06's by our DFT code on r²SCAN's structure, plus the 0.02 eV by which relaxing widened it at the cell's k-point.", "With r²SCAN, VASP also relaxed the states that are stable or nearly so in a larger supercell, of 168 atoms whose images lie 13.9 Å apart, and corrected them likewise. That changed their energies by +0.01 eV at 0 and +0.05 eV at −1. HSE06 wasn't run in that cell, and its energies at those charges are given the same changes.", "As the Fermi level rises through the gap, the defect's charge goes from +1 to 0, then −1. (+1/0) lies 0.07 eV above the valence-band top and 5.72 eV below the conduction-band bottom. (0/−1) lies 0.63 eV above the valence-band top and 5.16 eV below the conduction-band bottom.", "Counting from the valence-band top, the study from r²SCAN's energies, in HSE06's gap of 5.77 eV on r²SCAN's structure, has (0/−1) at 1.35 eV. That study's energy at a charge of 0 isn't plain r²SCAN's, whose self-interaction tends to spread a carrier. The trapped hole's energy is taken from its orbital, as calculated in the same structure without that carrier.", "At a charge of −1, it has 4 N at 1.80 to 1.84 Å, where Si had 4 N at 1.69 to 1.73 Å. At a charge of 0, with one unpaired electron and 59% of the atoms' spin on two N, it has 4 N at 1.80 to 1.86 Å, where Si had 4 N at 1.69 to 1.73 Å. At a charge of +1, with two unpaired electrons and 49% of the atoms' spin on three N, it has 4 N at 1.80 to 1.86 Å, where Si had 4 N at 1.69 to 1.73 Å.", "The defect's own relaxation in HSE06 gained 0.09 eV at +1, 0.11 eV at 0 and 0.03 eV at −1. With self-interaction taken out, the study in r²SCAN traps a hole 1.35 eV from the valence-band top, at a charge of 0. Methods can differ by half an eV or more on such a carrier, even on one structure.", "At a charge of 0 the defect can capture an electron from the conduction-band bottom, which frees 5.16 eV. The atoms then move, by 1.6 amu^½ Å in mass-weighted distance, and give 0.57 eV to phonons, so the emission peaks at 4.60 eV. Of that relaxation, 0.21 eV is the correction for the cell's size, mostly for the ions' polarisation beyond it. The motion and its forces are only those within the cell. By the forces that set off that motion, the phonons' mean energy is 89 meV, and so the Huang–Rhys factor is 6.3. That makes the band 0.53 eV wide at half its height in the cold, and 0.55 eV at 300 K. The two states' parabolas cross 9.3 eV up, which is the classical barrier to capture without light. Any error in HSE06's gap passes into these energies. Stiff modes rule the phonons' mean energy, so the Huang–Rhys factor is a lower bound. In our one test, HSE06 put the emission of C in GaN 0.6 eV too low.", "No starting structure put a second hole into the first one's distortion, so a state with two may lie lower than any here, which would deepen its level or add one.", "The level (+1/0) lies so near the valence-band top that the charge +1 may not be stable. HSE06 often makes so wide a gap too narrow, by a few tenths of an eV or, in the widest, by over 2 eV, so levels may lie further from one edge or both than is given, and one just inside the true gap may be missed."]}, "run_times": {"this_property": ["Our DFT code, r²SCAN single point (14 atoms, 75 k-points): 8 s on 4 vCPUs (AMD EPYC).", "Our DFT code, HSE06 single point with band energies (14 atoms, 36 k-points, bands at 5 k-points): 26 s on 16 vCPUs (AMD EPYC).", "Our DFT code, r²SCAN single point with band energies (14 atoms, 144 k-points, bands at 4 k-points): 12 s on 4 vCPUs (AMD EPYC).", "Our DFT code, r²SCAN DFPT Γ-point phonons, permittivity and Born charges with their ground state (14 atoms, 75 k-points, 75-point k-mesh for the density and further k-points of its own for the field's response): 12 s on 16 vCPUs (AMD EPYC).", "pydefect, finite-size charge corrections, 27 runs: 1 to 5 s each on 4 vCPUs, summing to 57 s.", "Its runs, timed or not, include those on the perfect crystal, and the semilocal search for the defect's structures."]}}